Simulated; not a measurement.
{"step": "Si–O + H₂O → Si–OH + H–O", "site": "one of the stack's own Si–O bonds", "place": "1.6 Å into the amorphous SiO₂ from interface 1, the metal face, (0001), of Al₀.₂₅Ga₀.₇₅N under SiO₂", "stack": "SiO₂ on the polar faces of Al₀.₂₅Ga₀.₇₅N", "series": ["the reactions of one bond (at Si204–O243, one of the stack's own Si–O bonds) in a stack of SiO₂ on the polar faces of Al₀.₂₅Ga₀.₇₅N, by the reagent", "the step X–Y + H₂O → X–OH + H–Y (X and Y are the bond's own atoms), at the bonds of one interface in a stack of SiO₂ on the polar faces of Al₀.₂₅Ga₀.₇₅N, at interface 1, the metal face, (0001), of Al₀.₂₅Ga₀.₇₅N under SiO₂"], "model": "The clean cell has 266 atoms and is 11.5 × 11.5 Å in the plane. It repeats 12 Å of Al₀.₂₅Ga₀.₇₅N and 13 Å of amorphous SiO₂, with no vacuum. In the plane the Al₀.₂₅Ga₀.₇₅N has r²SCAN's lattice constant of GaN (a = 3.184 Å). About a quarter of each plane's cations are Al, at random, but its band edges are an ordered alloy's. The film is one small, fully bonded network of about 2.3 g/cm³, which stands in for the glass. Interface 1 has nine Ga–O and three Al–O bonds to the film. Interface 2 has seven N–Si and four N–Ga bonds to the film, with four Ga atoms in the film beside it. Both faces' bonding was chosen by counting electrons, to fill every bond and to offset the crystal's polarisation. The cell has one threefold Al atom and three threefold O atoms. The cell began with the bonds of a model of SiO₂ on the polar faces of GaN. That is one of 48 networks that were annealed by switching bonds under a model of springs, with six H atoms on chosen sorts of site. The learned potential PET-MAD relaxed the lowest, and r²SCAN chose among eight for a low energy, a clean gap, a small field in the channel and a usual density. The cell was aged until 47 anneals and pushes with PET-MAD proposed nothing that r²SCAN put 0.01 eV lower. r²SCAN then relaxed its atoms and its period. A real interface has many local structures, and this is only one.", "method": "Plane-wave PAW DFT in our DFT code, with waves that fade out about a cutoff of 510 eV and end at 561, the one k-point (¼, ¼, ¼) and 0.01 eV of Gaussian smearing. A model of springs sketched routes for this step, with its possible partners and the sides from which they meet. PET-MAD and another learned potential followed those, and proposed 6 routes. The meta-GGA r²SCAN took a single point at each one's top, and relaxed the ends of the lowest 5, with all atoms free in a fixed lattice. It ran a climbing-image nudged elastic band of five inner images on 2 of them, and the one with about the lowest top is given, with a preference for the named bonds and for low ends. The screened hybrid HSE06 then relaxed that route's ends and band again. The values in the double range-separated hybrid HISS are single points on HSE06's structures. The values in r²SCAN+rVV10 and the GGA RPBE are single points on r²SCAN's structures. The periodic images of each stage's fitted dipole are removed by this study's own model of layered dielectrics. Every functional's start, top and end were solved with a search for lower electronic states. This is one step at one site of one model, and another mechanism can be lower. The energies have no vibrations, tunnelling or temperature.", "known_errors": "Against 10 measured activation energies of H₂'s reaction with dangling bonds and of the H's loss, with zero-point terms, HSE06 was 0.35 eV off on average (16% of their size). That missed our marks, but beat predicting no change between like cases. The others' mean misses were: HISS 0.36 eV (17%), r²SCAN 0.39 eV (18%). At the Si and Ge of a channel, its barriers counted from H₂ in the gas were on average 0.33 eV too low (21%), and its energies to free an H atom 0.48 eV too high (18%). Some of the measured barriers count from H₂ dissolved in the oxide, which could move that first error by 0.1 eV (6%) either way. Those are all in Si, SiGe, SiC or SiO₂, and no other material's, passivant's or step's energy was checked. In 162 cases drawn at random, a wider search from another seed found a top over 0.1 eV lower in r²SCAN for 11, by up to 1.05 eV (65% of its barrier). In 124 cases, VASP's r²SCAN barrier on the same structures differed by 0.01 eV on average (0.9%).", "notes": ["In HSE06 the molecule starts bonded to Ga142, 1.20 eV under the separated parts, so the barrier from the start includes freeing it from there.", "In HSE06 and r²SCAN an atom over 5 Å away moves by over 0.4 Å between the ends, so the energies may include a change in the stack itself."], "conventions": "The reaction energy is the end's less the start's. Each is this route's own local minimum, with the reactants or the products side by side, and their lowest form can lie well under it. Atoms keep their numbers in the clean stack, but for added ones and the site's own H, which follow those, and z runs across the layers. Each near atom is given in one periodic image, so a bond may cross the cell's edge. An IAO charge is an atom's charge in our DFT code's intrinsic atomic orbitals.", "bonds_in_HSE06": {"broken": ["Ga142–O267", "Al144–O154", "Ga147–O241", "Si204–O243", "O267–H269"], "formed": ["Ga137–O151", "Ga142–O154", "Al144–O241", "Ga147–O267", "Si204–O267", "O243–H269"]}, "barrier_eV": {"HSE06": 1.95, "HISS": 1.98, "r²SCAN": 1.83, "r²SCAN+rVV10": 1.82, "RPBE": 1.85}, "reverse_barrier_eV": {"HSE06": 3.06, "HISS": 3.13, "r²SCAN": 3.05, "r²SCAN+rVV10": 3.04, "RPBE": 3.04}, "reaction_energy_eV": {"HSE06": -1.12, "HISS": -1.16, "r²SCAN": -1.22, "r²SCAN+rVV10": -1.22, "RPBE": -1.19}, "eV over the neutral site alone and H₂O in the gas": {"start": {"HSE06": -1.2, "HISS": -1.46, "r²SCAN": -1.26, "r²SCAN+rVV10": -1.46, "RPBE": -0.25}, "top": {"HSE06": 0.74, "HISS": 0.52, "r²SCAN": 0.57, "r²SCAN+rVV10": 0.35, "RPBE": 1.6}, "end": {"HSE06": -2.32, "HISS": -2.61, "r²SCAN": -2.48, "r²SCAN+rVV10": -2.68, "RPBE": -1.44}}, "agreement_of_the_functionals": {"spread_of_the_barrier": "0.16 eV, or 8% of HSE06's barrier", "all_give_the_reaction_energy_one_sign": true}, "paths": {"HSE06": {"distance_along_it_angstrom": [0.0, 2.78, 6.95, 9.6, 12.7, 15.41, 18.39], "uncorrected_energy_eV": [0.0, 0.19, 1.95, 1.75, 0.27, -0.59, -1.12], "lengths_angstrom": {"Ga137–O151": [2.8, 2.55, 2.39, 2.54, 2.18, 2.08, 2.11], "Ga142–O154": [3.04, 2.79, 2.78, 2.95, 1.89, 1.83, 1.84], "Ga142–O267": [1.92, 1.98, 4.53, 5.31, 5.16, 5.35, 6.05], "Al144–O154": [1.75, 1.78, 1.81, 1.8, 2.65, 3.59, 3.52], "Al144–O241": [4.03, 4.06, 3.98, 3.71, 3.31, 1.83, 1.71], "Ga147–O241": [1.84, 1.84, 1.81, 1.81, 1.83, 2.28, 3.23], "Ga147–O267": [5.63, 5.16, 3.93, 4.01, 3.64, 2.85, 2.03], "Si204–O243": [1.74, 1.73, 1.77, 2.42, 3.4, 3.5, 4.01], "Si204–O267": [4.75, 4.4, 2.22, 1.78, 1.67, 1.65, 1.72], "O243–H269": [2.83, 3.48, 2.73, 1.93, 1.03, 0.99, 0.97], "O267–H269": [1.01, 0.98, 0.97, 0.97, 1.37, 1.7, 3.73]}}, "r²SCAN": {"distance_along_it_angstrom": [0.0, 2.5, 5.53, 8.53, 11.42, 14.58, 15.78], "uncorrected_energy_eV": [0.0, 0.72, 1.83, 0.61, -0.23, -1.1, -1.22], "lengths_angstrom": {"Ga137–O151": [2.47, 2.36, 2.27, 2.16, 2.05, 2.1, 2.1], "Ga142–O154": [2.9, 2.41, 2.71, 2.1, 1.83, 1.83, 1.84], "Ga142–O267": [1.95, 2.49, 4.52, 5.07, 5.15, 5.86, 6.02], "Al144–O154": [1.75, 1.86, 1.83, 2.05, 3.54, 3.46, 3.53], "Al144–O241": [4.06, 4.11, 3.98, 3.6, 2.59, 1.71, 1.71], "Ga147–O241": [1.84, 1.85, 1.81, 1.83, 1.89, 3.15, 3.22], "Ga147–O267": [5.48, 4.87, 3.92, 3.79, 3.34, 2.05, 2.03], "Si204–O243": [1.74, 1.73, 1.78, 3.06, 3.45, 3.94, 4.0], "Si204–O267": [4.58, 4.0, 2.2, 1.71, 1.65, 1.73, 1.73], "O243–H269": [2.68, 2.86, 2.7, 1.11, 1.02, 0.96, 0.97], "O267–H269": [1.02, 0.97, 0.97, 1.25, 1.45, 2.79, 3.73]}}}, "hydrogen's_vibrations_in_r²SCAN": {"moving_atoms_with_all_others_held": ["H269"], "harmonic_modes_per_cm": {"start": [894, 1397, 2680], "top": [664, 1175, 3510], "end": [477, 999, 3557]}, "note": "The top's unstable mode needs atoms that are held here, so it isn't among these, and the top's zero-point term keeps a mode too many.", "zero_point_energy_to_add_eV": {"barrier": {"H": 0.023, "D": 0.017}, "reverse_barrier": {"H": 0.02, "D": 0.014}, "reaction_energy": {"H": 0.004, "D": 0.003}}}, "rates": {"about": "Estimates as (kT/h) exp(−barrier/kT), with any zero-point term above, and with no entropy or tunnelling. They are for atoms that already lie as at that end, so the supply of a reactant isn't in them. A barrier under 0.15 eV has none, nor has a path with no top between its ends, or an end that is held or that lies over a dip. The isotope ratio is from the harmonic partition functions of the modes above. An error of 0.1 eV is a factor of 18 at 125 °C, and of 6 at 400 °C.", "forward at 125 °C": {"log10_per_second": {"HSE06": -12.1, "HISS": -12.4, "r²SCAN": -10.5, "r²SCAN+rVV10": -10.4, "RPBE": -10.8}, "spread_in_decades": 2.0, "rate_over_that_with_D_for_every_moving_H": 0.8}, "forward at 400 °C": {"log10_per_second": {"HSE06": -1.6, "HISS": -1.8, "r²SCAN": -0.7, "r²SCAN+rVV10": -0.7, "RPBE": -0.9}, "spread_in_decades": 1.1, "rate_over_that_with_D_for_every_moving_H": 0.8}, "reverse at 125 °C": {"log10_per_second": {"HSE06": -26.1, "HISS": -27.0, "r²SCAN": -25.9, "r²SCAN+rVV10": -25.8, "RPBE": -25.8}, "spread_in_decades": 1.2, "rate_over_that_with_D_for_every_moving_H": 0.9}, "reverse at 400 °C": {"log10_per_second": {"HSE06": -9.9, "HISS": -10.4, "r²SCAN": -9.8, "r²SCAN+rVV10": -9.8, "RPBE": -9.8}, "spread_in_decades": 0.6, "rate_over_that_with_D_for_every_moving_H": 1.0}}, "electrons_in_HSE06": {"gap of Al₀.₂₅Ga₀.₇₅N, eV": 3.72, "start": {"iao_charges": {"O267": -0.67, "H268": 0.41, "H269": 0.4, "Si204": 1.77, "O243": -0.83}}, "top": {"iao_charges": {"O267": -0.71, "H268": 0.4, "H269": 0.39, "Si204": 1.76, "O243": -0.81}}, "end": {"iao_charges": {"O267": -0.72, "H268": 0.42, "H269": 0.44, "Si204": 1.77, "O243": -0.73}}}, "ends_in_HSE06": {"start": [{"atom": "O267", "bonds_angstrom": {"H268": 0.977, "H269": 1.009, "Ga142": 1.922}, "bond_angles_degrees": [108.5, 113.3, 137.2]}, {"atom": "H268", "bonds_angstrom": {"O267": 0.977}}, {"atom": "H269", "bonds_angstrom": {"O267": 1.009}}, {"atom": "Si204", "bonds_angstrom": {"O261": 1.593, "O241": 1.601, "O265": 1.621, "O243": 1.739}, "bond_angles_degrees": [102.0, 105.2, 106.2, 113.7, 113.9, 116.0]}, {"atom": "O243", "bonds_angstrom": {"Si185": 1.707, "Si204": 1.739, "Ga150": 2.242}, "bond_angles_degrees": [102.2, 104.1, 135.0]}], "end": [{"atom": "O267", "bonds_angstrom": {"H268": 0.971, "Si204": 1.721, "Ga147": 2.028}, "bond_angles_degrees": [108.6, 111.6, 113.4]}, {"atom": "H268", "bonds_angstrom": {"O267": 0.971}}, {"atom": "H269", "bonds_angstrom": {"O243": 0.968}}, {"atom": "Si204", "bonds_angstrom": {"O261": 1.585, "O241": 1.594, "O265": 1.605, "O267": 1.721}, "bond_angles_degrees": [103.4, 105.4, 109.9, 110.9, 112.9, 114.1]}, {"atom": "O243", "bonds_angstrom": {"H269": 0.968, "Si185": 1.726, "Ga150": 2.031}, "bond_angles_degrees": [110.6, 115.6, 117.2]}]}, "near_atoms_in_HSE06_angstrom": {"start": {"H269": [1.6, 1.58, -1.67], "O267": [1.93, 0.64, -1.8], "H268": [2.19, 0.2, -0.97], "O235": [0.69, -0.07, 1.52], "O243": [-1.22, 1.4, -1.52], "O254": [-1.55, -1.5, 1.42], "H155": [0.22, -1.84, -1.98], "Si204": [-2.78, 0.69, -1.19], "Si203": [2.24, -0.36, 1.96], "O223": [3.06, -0.27, 0.52], "O265": [-3.27, 0.75, 0.36], "O228": [-0.06, 3.24, 0.26], "Si185": [-0.51, 2.93, -1.26], "O241": [-2.7, -0.79, -1.79], "O153": [0.93, 2.88, -2.04], "Ga150": [-0.95, 1.12, -3.73], "N135": [0.38, -0.15, -4.23], "Si178": [4.5, -0.57, -0.28], "Ga142": [2.16, 0.32, -3.69], "O261": [-3.85, 1.62, -1.91], "O154": [4.43, -0.61, -1.89], "O238": [-1.51, 3.96, -1.95], "Ga147": [-3.11, -1.17, -3.54], "Si181": [-4.74, 1.32, 0.79], "O233": [-2.3, -4.23, 0.89], "O247": [-1.52, -4.39, -1.79], "Al136": [1.22, 3.35, -3.71], "N129": [-0.5, 2.89, -4.33], "N121": [2.59, 2.13, -4.27], "Ga139": [-4.02, 1.88, -3.66], "Al144": [5.14, -0.47, -3.49], "Ga137": [4.4, 2.67, -3.91], "O229": [-5.29, -3.49, -1.52], "O151": [-5.42, 3.92, -2.04]}, "top, those over 0.1 Å from the start": {"H269": [0.0, 0.0, 0.0], "O267": [-0.75, -0.29, -0.54], "H268": [-0.73, -1.26, -0.53], "O235": [0.66, -0.13, 1.61], "O243": [-1.29, 1.63, -1.77], "O254": [-1.64, -1.61, 1.62], "H155": [0.37, -1.91, -2.05], "Si204": [-2.65, 0.65, -1.18], "O223": [3.1, -0.18, 0.65], "Si185": [-0.42, 3.03, -1.36], "Si178": [4.35, -0.53, -0.36], "Ga142": [2.25, 0.39, -3.87], "O154": [4.18, -0.15, -1.95], "O238": [-1.33, 4.18, -2.02], "Si181": [-4.71, 1.18, 0.73], "O233": [-2.46, -4.26, 0.83], "N121": [2.7, 2.19, -4.27], "Al144": [5.14, -0.36, -3.48], "Ga137": [4.51, 2.76, -3.78], "O229": [-5.28, -3.59, -1.57], "O151": [-5.57, 3.79, -2.14]}, "end, those over 0.1 Å from the start": {"H269": [0.13, 0.67, -1.23], "O267": [-3.09, -1.16, -1.68], "H268": [-3.33, -2.02, -1.31], "O235": [0.28, -0.05, 1.54], "O243": [-0.42, 1.34, -1.67], "O254": [-1.91, -1.55, 1.31], "Si204": [-4.21, 0.09, -1.3], "Si203": [1.76, -0.37, 2.17], "O223": [2.66, -0.48, 0.88], "O265": [-4.5, 0.2, 0.28], "O228": [0.04, 3.23, 0.3], "Si185": [-0.1, 2.99, -1.29], "O241": [-5.54, -0.36, -2.06], "O153": [1.32, 3.29, -1.97], "Ga150": [-0.64, 1.1, -3.67], "N135": [0.7, -0.17, -4.18], "Si178": [3.55, -0.44, -0.44], "Ga142": [2.49, 0.3, -3.51], "O261": [-3.57, 1.43, -1.85], "O154": [2.65, -0.19, -1.76], "O238": [-1.34, 3.75, -1.95], "Ga147": [-2.9, -1.25, -3.7], "Si181": [-5.72, 1.21, 0.7], "O233": [-2.67, -4.17, 0.67], "O247": [-1.64, -4.44, -1.81], "Al136": [1.52, 3.38, -3.67], "N129": [-0.22, 2.87, -4.3], "N121": [2.89, 2.13, -4.17], "Ga139": [-3.75, 1.84, -3.61], "Al144": [5.56, -0.44, -3.72], "Ga137": [4.71, 2.72, -3.69], "O151": [-5.64, 3.63, -2.16]}}, "other_routes_in_r²SCAN": ["Its top lies 0.15 eV under the given one's, and in it Si185–O267 also breaks."], "run_times": ["r²SCAN relaxation in our DFT code (266 atoms): 43 s on 16 vCPUs (AMD EPYC).", "r²SCAN single point with a search for lower states in our DFT code, 4 runs (266 to 269 atoms): 146 to 281 s each on 16 vCPUs (AMD EPYC, Intel Xeon).", "sketches of the reaction's routes from a model of springs: 5 s on 2 vCPUs (AMD EPYC).", "searches for saddles and their ends with a learned potential, and not DFT (269 atoms): 87 s on one shared H100.", "r²SCAN single point in our DFT code, 6 runs (269 atoms): 53 to 82 s each on 16 vCPUs (AMD EPYC, Intel Xeon).", "r²SCAN relaxation of a reaction's end in our DFT code, 10 runs (269 atoms): 105 to 385 s each on 16 vCPUs (AMD EPYC, AMD EPYC 9755, Intel Xeon).", "search of the reaction's routes with the learned potential PET-MAD (269 atoms): 1,323 s on 16 vCPUs (AMD EPYC).", "r²SCAN elastic band in our DFT code, 2 runs (269 atoms): 1,116 to 2,378 s each on 16 vCPUs (Intel Xeon).", "HSE06 relaxation in our DFT code (266 atoms): 25 s on one H100.", "HSE06 single point with a search for lower states in our DFT code (266 atoms): 35 s on one H200.", "HSE06 relaxation of a reaction's end in our DFT code, 2 runs (269 atoms): 493 to 686 s each on 16 vCPUs (AMD EPYC, Intel Xeon).", "HSE06 elastic band in our DFT code (269 atoms): 4,445 s on 32 vCPUs (AMD EPYC).", "HSE06 single point with a search for lower states in our DFT code, 3 runs (269 atoms): 37 to 38 s each on one H100.", "HISS single point with a search for lower states in our DFT code, 4 runs (266 to 269 atoms): 52 to 73 s each on one H100.", "RPBE single point with a search for lower states in our DFT code, 4 runs (266 to 269 atoms): 121 to 395 s each on 16 vCPUs (AMD EPYC, Intel Xeon).", "r²SCAN+rVV10 single point with a search for lower states in our DFT code, 4 runs (266 to 269 atoms): 160 to 225 s each on 16 vCPUs (AMD EPYC, Intel Xeon).", "r²SCAN displacements of hydrogen in our DFT code, 3 runs (269 atoms): 229 to 300 s each on 16 vCPUs (AMD EPYC, Intel Xeon)."]}